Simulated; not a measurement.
{"formula": "HfZnPN", "space_group": "R-3m", "property": "orbital make-up of the electronic states", "method": {"name": "r²SCAN, with Löwdin's projections of the states", "program": "our DFT code", "known_error": "In our tests on 61 crystals, our DFT code and VASP agreed within 0.05 eV on a centre and 1 point on a share nine times in ten, but another choice of orbitals often changes a share by 10 to 60% of itself, and typically moves a centre by 0.1 eV, or by 0.3 for an early metal's d and 0.7 for a metal's p."}, "notes": ["Our DFT code projects the states on free atoms' orbitals, made orthogonal by Löwdin's method, and our own script averages over energy, so counts and shares are approximate.", "A shell's centre is the mean energy of the middle 80% of its filled states, over all its element's atoms, and its marks are the means around their 10% and 90% points. Its count includes its share of the bonds, so a formally empty shell has one too.", "What a shell has below the lowest energy that is counted, as in the 2s bands of N, O and F, is left out, so its count can be short.", "In our tests against measurement (in arXiv:1505.05245 and arXiv:2007.11150), r²SCAN put the d states of Zn and Cd 1.6 to 3.2 eV too high.", "Energies are from the valence-band top, and states are counted down to −12 eV, or −17 for Zn 3d. A shell may have gaps between its marks, so its centre is a mean and needn't be a level. Weight in a distant band can pull a mark far out, and the centre too.", "The shares of the highest filled and the lowest empty state are means over any states that are degenerate with them. Those within 0.3 eV can differ, since a flatter band nearby can outweigh that state.", "The rest of the states lies in shells that aren't named, such as most elements' outer s, or in no orbital, as between the atoms. Most metals' empty p shells aren't projected on, so their neighbours' counts and shares take in part of that weight.", "These states are calculated without spin–orbit coupling, which would split Hf 5d."], "caution": "The crystal's structure or ground state is in some doubt; see the notes after the results.", "values": {"filled_shells": {"Hf 5d": {"electrons_per_atom": 2.1, "centre_eV": -4.66, "lower_mark_eV": -7.1, "upper_mark_eV": -2.3}, "Zn 3d": {"electrons_per_atom": 10.0, "centre_eV": -8.03, "lower_mark_eV": -8.4, "upper_mark_eV": -7.3}, "P 3p": {"electrons_per_atom": 4.5, "centre_eV": -3.61, "lower_mark_eV": -7.2, "upper_mark_eV": -1.4}, "N 2p": {"electrons_per_atom": 4.1, "centre_eV": -4.27, "lower_mark_eV": -6.0, "upper_mark_eV": -2.2}}, "shares_within_0.3_eV_of_the_valence_band_top_percent": {"P 3p": 81, "Hf 5d": 7, "Zn 3d": 5, "N 2p": 4, "the rest": 3}, "shares_within_0.3_eV_of_the_conduction_band_bottom_percent": {"Hf 5d": 76, "N 2p": 8, "P 3p": 3, "the rest": 12}, "shares_of_the_highest_filled_state_percent": {"P 3p": 87, "Zn 3d": 5, "N 2p": 5, "Hf 5d": 2, "the rest": 2}, "shares_of_the_lowest_empty_state_percent": {"Hf 5d": 77, "N 2p": 7, "P 3p": 3, "the rest": 12}}, "structure": {"cell": {"a": 3.719, "c": 29.768}, "sites": [["Hf", "6c", 0, 0, 0.1245], ["Zn", "6c", 0, 0, 0.3048], ["P", "6c", 0, 0, 0.3911], ["N", "6c", 0, 0, 0.1953]], "relaxed_in": "r²SCAN", "starting_structure": "a calculated one from the Alexandria database"}, "ground_state": {"method": "r²SCAN", "program": "our DFT code", "energy_above_hull_meV_per_atom": 40, "magnetic_order": "none"}, "notes_on_the_results": {"notes": ["The remaining notes are on the crystal's structure and ground state.", "In r²SCAN, a gap as narrow as this crystal's is often half the real one, or less."]}, "run_times": {"this_property": ["Our DFT code, r²SCAN single point with density of states (8 atoms, 9×9×9 k-mesh, 17×17×17 k-mesh for the density of states): 19 s on 16 vCPUs (AMD EPYC)."]}}